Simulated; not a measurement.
{"formula": "ZrNiB4", "space_group": "Cmmm", "property": "Bader charges", "method": {"name": "r²SCAN, with Bader's analysis of the density", "program": "our DFT code", "known_error": "In our tests on over 100 crystals, our DFT code's and VASP's mean charges of an element differed by 0.01 e in the median, and by about 0.3 e at most, in perchlorates, where our DFT code's match a calculation with all the electrons."}, "notes": ["Sites are numbered by element in the order of the structure's list, and are given only where an element's atoms differ by 0.05 e or more.", "A Bader charge is not an oxidation state: in a salt it's usually smaller, and in an alloy it also counts how the atoms share the space.", "Our own script averages the atoms' charges, and gives any maximum of the density on a bond between two like atoms of a non-metal or metalloid to those atoms.", "Electrons between the atoms, as in an electride, count as an atom's unless the density has a maximum there."], "values": {"mean_charges_e": {"Zr": 1.86, "Ni": 0.23, "B": -0.52}, "charges_of_unlike_sites_e": {"B1": -0.58, "B2": -0.55, "B3": -0.48}, "mean_basin_volumes_Å3": {"Zr": 11.5, "Ni": 9.4, "B": 8.1}}, "structure": {"cell": {"a": 7.129, "b": 9.119, "c": 3.272}, "sites": [["Zr", "4i", 0, 0.1966, 0], ["Ni", "4g", 0.3227, 0, 0], ["B", "4h", 0.1213, 0, 0.5], ["B", "4j", 0, 0.4057, 0.5], ["B", "8q", 0.2241, 0.3415, 0.5]], "relaxed_in": "r²SCAN", "starting_structure": "a calculated one, made by putting other elements into a structure from the Materials Project or the Crystallography Open Database and relaxing it with the learned potential PET-OMat"}, "ground_state": {"method": "r²SCAN", "program": "our DFT code", "energy_above_hull_meV_per_atom": 9, "magnetic_order": "none"}, "run_times": {"this_property": ["Our DFT code, r²SCAN single point with Bader charges (12 atoms, 784 k-points): 43 s on 4 vCPUs (AMD EPYC)."]}}